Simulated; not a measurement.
{"formula": "TlBSe3", "space_group": "Cc", "property": "Seebeck coefficient against doping and temperature", "of": {"carriers": "electrons"}, "method": {"name": "Boltzmann equation at a constant relaxation time, on r²SCAN's bands with spin–orbit coupling", "program": "The DFT code and BoltzTraP2 26.3.1", "known_error": "In our only tests with gaps over 1 eV in r²SCAN, on three oxides and TiCoSb, whose gaps reach 2.2 eV, it fell short of all 14 measured coefficients, typically by a third."}, "notes": ["BoltzTraP2 interpolated the bands from 306 k-points that symmetry leaves distinct, and misses further points near the edges by about 1 meV.", "Each mass is that of one parabolic band with as many electrons and the same conductivity or Seebeck coefficient. Those are of the electrons alone, and count the undoped crystal's own among them.", "The values without an axis are for grains of all orientations side by side. In so low a symmetry the axes are the conductivity's principal ones, which are found anew at each doping and temperature.", "While one sign of carrier conducts, the coefficient depends on how the relaxation time changes with energy, and not on its length. The second set of values has scattering in proportion to the density of states, which in doped crystals missed measurements by more, nearly always falling short, and sometimes had the wrong sign.", "The highest power factor is sought among the dopings of 10¹⁷ to 10²¹ per cm³ that give the coefficient the carriers' own sign, and leave the Fermi level within 0.5 eV of the gap.", "Doping only moves the Fermi level in the static crystal's bands, which is crude at 10²¹ per cm³. Phonon drag and polarons are left out, and whether the crystal can be so doped or so heated isn't calculated."], "caution": "Some of these results are doubtful; see the notes after them.", "values": {"net_doping_per_cm3": [1e+18, 1e+19, 1e+20, 1e+21], "seebeck_coefficient_microvolt_per_K": {"300 K": [-432, -243, -93, -35], "600 K": [-540, -345, -169, -61], "900 K": [-594, -413, -227, -84]}, "seebeck_coefficient_with_scattering_by_density_of_states_microvolt_per_K": {"300 K": [-351, -172, -49, 24], "600 K": [-460, -266, -95, 28], "900 K": [-516, -326, -140, 10]}, "seebeck_coefficient_by_axis_microvolt_per_K": {"best conducting": {"300 K": [-433, -244, -94, -32], "600 K": [-541, -345, -169, -56], "900 K": [-601, -412, -225, -79]}, "second": {"300 K": [-433, -244, -93, -39], "600 K": [-541, -346, -170, -64], "900 K": [-596, -415, -229, -85]}, "third": {"300 K": [-430, -241, -89, -38], "600 K": [-536, -341, -165, -70], "900 K": [-565, -412, -228, -97]}}, "conductivity_over_relaxation_time_1e18_per_ohm_m_s": {"300 K": [0.069, 0.68, 6.1, 36], "600 K": [0.06, 0.59, 5.4, 31], "900 K": [0.049, 0.47, 4.4, 26]}, "conductivity_over_relaxation_time_by_axis_1e18_per_ohm_m_s": {"best conducting": {"300 K": [0.1, 1.0, 9.4, 54], "600 K": [0.091, 0.91, 8.3, 47], "900 K": [0.075, 0.72, 6.7, 40]}, "second": {"300 K": [0.067, 0.66, 6.0, 36], "600 K": [0.059, 0.58, 5.3, 32], "900 K": [0.048, 0.47, 4.3, 27]}, "third": {"300 K": [0.035, 0.34, 3.0, 16], "600 K": [0.029, 0.29, 2.6, 15], "900 K": [0.024, 0.23, 2.1, 13]}}, "undoped_seebeck_coefficient_microvolt_per_K": {"600 K": -468, "900 K": -300}, "undoped_seebeck_coefficient_with_scattering_by_density_of_states_microvolt_per_K": {"600 K": -758, "900 K": -483}, "undoped_seebeck_coefficient_by_axis_microvolt_per_K": {"best conducting": {"600 K": -799, "900 K": -524}, "second": {"600 K": -453, "900 K": -316}, "third": {"600 K": 66, "900 K": 89}}, "undoped_conductivity_over_relaxation_time_1e18_per_ohm_m_s": {"600 K": 0.00018, "900 K": 0.01}, "undoped_conductivity_over_relaxation_time_by_axis_1e18_per_ohm_m_s": {"best conducting": {"600 K": 0.00023, "900 K": 0.013}, "second": {"600 K": 0.00018, "900 K": 0.01}, "third": {"600 K": 0.00014, "900 K": 0.0079}}, "undoped_carriers_of_each_sign_per_cm3": {"600 K": 2200000000000000.0, "900 K": 1.5e+17}, "fermi_level_above_the_conduction_band_bottom_eV": {"300 K": [-0.06, 0.01, 0.11, 0.34], "600 K": [-0.19, -0.06, 0.08, 0.32], "900 K": [-0.35, -0.17, 0.03, 0.29]}, "conductivity_mass_in_electron_masses": {"300 K": [0.41, 0.42, 0.46, 0.79], "600 K": [0.47, 0.48, 0.52, 0.9], "900 K": [0.59, 0.6, 0.64, 1.1]}, "seebeck_mass_in_electron_masses": {"300 K": [0.62, 0.64, 0.71, 1.2], "600 K": [0.72, 0.73, 0.78, 1.0], "900 K": [0.82, 0.83, 0.87, 0.98]}, "highest_power_factor_over_relaxation_time_1e10_W_per_m_K2_s": {"300 K": 5.5, "600 K": 16, "900 K": 26}, "doping_at_that_power_factor_per_cm3": {"300 K": 5e+19, "600 K": 3e+20, "900 K": 3e+20}, "seebeck_coefficient_at_that_power_factor_microvolt_per_K": {"300 K": -126, "600 K": -117, "900 K": -154}, "gap_of_these_bands_eV": 1.07}, "structure": {"cell": {"a": 7.366, "b": 12.324, "c": 6.207, "beta": 116.77}, "sites": [["Tl", "4a", 0, 0.169, 0], ["B", "4a", 0.0341, 0.4774, 0.5981], ["Se", "4a", 0.208, 0.4481, 0.9583], ["Se", "4a", 0.2748, 0.066, 0.5415], ["Se", "4a", 0.4214, 0.1643, 0.9096]], "relaxed_in": "r²SCAN", "starting_structure": "a measured one from the Crystallography Open Database"}, "ground_state": {"method": "r²SCAN", "program": "dft", "energy_above_hull_meV_per_atom": 5, "magnetic_order": "none"}, "notes_on_the_results": {"notes": ["The undoped crystal's own electrons and holes change the coefficient by 10 μV/K or more up to 10¹⁸ per cm³ at 900 K, and the second set's often at heavier doping and lower temperature too. Those values hang on the gap, and on giving electrons and holes the same relaxation time. r²SCAN usually makes a gap too narrow. HSE06 gives these bands a gap of 1.56 eV.", "The bands have a gap of 1.07 eV, against a gap of 1.15 eV without spin–orbit coupling.", "Within 0.3 eV of their bottom, the conduction bands have minima at a point near k = (0.06, 1, 0.29) (2 valleys, in one spin–orbit branch), at a point near k = (0.08, 1, 0.29) (2 valleys, in one spin–orbit branch, 0.03 eV higher) and at the zone-boundary point k = (0.5, 0.5, −0.5) (2 valleys, 0.26 eV higher). Here k is in the reciprocal axes of the conventional cell. Valleys with a barrier of under 15 meV between them count as one. Where the coupling parts the spins, a valley that is named for a point may lie beside it.", "The undoped values hang on the gap, and the coefficient above all on the assumption that electrons and holes have the same relaxation time. At 600 K they hold only for a perfect crystal, since a real one's defects can outnumber so few carriers. At 600 K the coefficient can be tens of μV/K off, since the sums count no state over 18 kT from the Fermi level. At 300 K the gap is too wide for the sums to give them.", "The remaining notes are on the crystal's structure and ground state.", "An estimate puts this formula's other structure higher. It rests on a stored DFT result in the DFT code's r²SCAN+rVV10, shifted by a fit to the scale of the DFT code's r²SCAN. Only the shift depends on a structure that a learned potential relaxed.", "Without spin–orbit coupling, a narrow gap in r²SCAN of a compound of Sb, Te, Hg or Tl can be too wide as well as too narrow."]}, "run_times": {"this_property": ["r²SCAN+SOC single point with band energies, 3 runs (10 atoms, 36 k-points): from 32 s (bands at 48 k-points) to 1.8 min (bands at 204 k-points) on 16 vCPUs (Intel Xeon), summing to 3.0 min.", "BoltzTraP2, band interpolation and Boltzmann transport (10 atoms, 14 bands, 306 irreducible k-points): 5 s on 4 vCPUs (AMD EPYC).", "BoltzTraP2, band interpolation and search for valleys (10 atoms, 14 bands, 306 irreducible k-points): 3 s on 4 vCPUs (AMD EPYC).", "Together these used 48 vCPU-minutes."]}}